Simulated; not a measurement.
{"formula": "CsRbHg2Cl6", "space_group": "C2/c", "property": "orbital make-up of the electronic states", "method": {"name": "r²SCAN+rVV10, with Löwdin's projections of the states", "program": "our DFT code", "known_error": "In our tests on 61 crystals, our DFT code and VASP agreed within 0.05 eV on a centre and 1 point on a share nine times in ten, but another choice of orbitals often changes a share by 10 to 60% of itself, and typically moves a centre by 0.1 eV, or by 0.3 for an early metal's d and 0.7 for a metal's p."}, "notes": ["Our DFT code projects the states on free atoms' orbitals, made orthogonal by Löwdin's method, and our own script averages over energy, so counts and shares are approximate.", "A shell's centre is the mean energy of the middle 80% of its filled states, over all its element's atoms, and its marks are the means around their 10% and 90% points. Its count includes its share of the bonds, so a formally empty shell has one too.", "Energies are from the valence-band top, and states are counted down to −17 eV. A shell may have gaps between its marks, so its centre is a mean and needn't be a level. Weight in a distant band can pull a mark far out, and the centre too.", "The shares of the highest filled and the lowest empty state are means over any states that are degenerate with them. Those within 0.3 eV can differ, since a flatter band nearby can outweigh that state.", "The empty d shell of Cs isn't projected on, so the other atoms' shares take in part of that weight.", "These states are calculated without spin–orbit coupling, which would split Cs 5p, Hg 5d and Rb 4p.", "The remaining notes are on the crystal's structure and ground state.", "The gap of a halide in r²SCAN+rVV10 is typically 25 to 35% too narrow, by our tests."], "caution": "Some of these results are doubtful; see the notes after them.", "values": {"filled_shells": {"Cs 5p": {"electrons_per_atom": 6.0, "centre_eV": -6.14, "lower_mark_eV": -6.2, "upper_mark_eV": -5.9}, "Rb 4p": {"electrons_per_atom": 6.0, "centre_eV": -8.67, "lower_mark_eV": -8.7, "upper_mark_eV": -8.6}, "Hg 5d": {"electrons_per_atom": 10.0, "centre_eV": -5.0, "lower_mark_eV": -5.3, "upper_mark_eV": -2.9}, "Cl 3p": {"electrons_per_atom": 5.6, "centre_eV": -1.15, "lower_mark_eV": -3.6, "upper_mark_eV": -0.3}}, "shares_within_0.3_eV_of_the_valence_band_top_percent": {"Cl 3p": 89, "Hg 5d": 10, "the rest": 1}, "shares_within_0.3_eV_of_the_conduction_band_bottom_percent": {"Cl 3p": 29, "Hg 5d": 1, "the rest": 71}, "shares_of_the_highest_filled_state_percent": {"Cl 3p": 89, "Hg 5d": 11, "the rest": 1}, "shares_of_the_lowest_empty_state_percent": {"Cl 3p": 25, "Hg 5d": 1, "the rest": 75}}, "structure": {"cell": {"a": 10.808, "b": 14.625, "c": 9.988, "beta": 105.87}, "sites": [["Cs", "4e", 0, 0.0605, 0.25], ["Rb", "4e", 0, 0.5883, 0.25], ["Hg", "8f", 0.1694, 0.3537, 0.3822], ["Cl", "8f", 0.0529, 0.3834, 0.0941], ["Cl", "8f", 0.2113, 0.0002, 0.5686], ["Cl", "8f", 0.238, 0.2917, 0.6703]], "relaxed_in": "r²SCAN+rVV10", "starting_structure": "a calculated one from the Alexandria database"}, "ground_state": {"method": "r²SCAN+rVV10", "program": "our DFT code", "energy_above_hull_meV_per_atom": 81, "magnetic_order": "none"}, "notes_on_the_results": {"notes": ["The highest energy at which Cs 5p holds most of the states is −6.06 eV, and the next band begins 0.65 eV above that. The highest energy at which Rb 4p holds most of the states is −8.61 eV, and the next band begins 2.40 eV above that.", "The rest of the states lies in shells that aren't named, such as most elements' outer s, or in no orbital, as between the atoms. At the conduction-band bottom it is so large that the named shells are a poor description. Most metals' empty p shells aren't projected on, so their neighbours' counts and shares take in part of that weight."]}, "run_times": {"this_property": ["Our DFT code, r²SCAN+rVV10 single point with density of states (20 atoms, 3×3×3 k-mesh, 294-point k-mesh for the density of states): 55 s on 16 vCPUs (AMD EPYC)."]}}